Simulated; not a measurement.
{"formula": "InSnSb", "space_group": "P3m1", "property": "relaxed structure and formation energy", "method": {"name": "r²SCAN+rVV10", "program": "dft", "known_error": "On compounds with a large volume per atom in our tests, it missed measured formation enthalpies by 0.06 eV per atom and volumes by 1.7% on average. Its competing phases and elements may have used one too. Put on one zero, their energies agreed within 0.13 meV per atom in nine of ten, but about one magnetic run in fifty ended in another state."}, "notes": ["A learned potential took the relaxation's first steps, and DFT finished it. No distortion of lower symmetry was looked for, except any that an order of spins or orbitals brings, so the crystal may be unstable against one.", "The values with spin–orbit coupling rest on a further run, with no atom moved. All the others leave it out.", "The hull is built from a list of measured and predicted phases of these elements, in the same method. Most of those were relaxed by a learned potential and then loosely by DFT, which in a few left the potential's cell as it was.", "The states at the Fermi level are averaged over about 0.1 eV.", "The formation energy is relative to fcc In, grey Sn and rhombohedral Sb.", "Our list of phases has no other structure of this formula, so none was compared."], "values": {"formation_energy_eV_per_atom": -0.024, "energy_above_hull_meV_per_atom": 110, "cohesive_energy_eV_per_atom": 2.99, "band_gap_eV": 0.0, "states_at_fermi_level_per_eV_per_atom": 0.36, "unenhanced_sommerfeld_coefficient_mJ_per_K2_per_mol_of_atoms": 0.84, "density_g_per_cm3": 6.83, "volume_Å3_per_atom": 28.77, "magnetic_order": "none", "formation_energy_with_spin_orbit_eV_per_atom": -0.022, "band_gap_with_spin_orbit_eV": 0.0, "states_at_fermi_level_with_spin_orbit_per_eV_per_atom": 0.36, "dimensions_of_bonding": 3, "is_polar": true, "nearest_neighbours_Å": {"Sn–Sb": 2.97, "In–Sb": 3.08}, "neighbours": {"In": "3 Sb at 3.08 Å and 3 Sn at 3.15 Å", "Sn": "3 Sb at 2.97 Å and 3 In at 3.15 Å", "Sb": "3 Sn at 2.97 Å and 3 In at 3.08 Å"}, "lowest_mixture_of_other_formulas": [{"formula": "InSb", "space_group": "F-43m", "share_of_atoms": 0.667, "formation_energy_eV_per_atom": -0.201, "structure_is_from": "the Materials Project"}, {"formula": "Sn", "share_of_atoms": 0.333}], "energy_above_that_mixture_meV_per_atom": 110}, "structure": {"cell": {"a": 4.281, "c": 5.438}, "sites": [["In", "1a", 0, 0, 0], ["Sn", "1b", "1/3", "2/3", 0.3588], ["Sb", "1c", "2/3", "1/3", 0.6628]], "relaxed_in": "r²SCAN+rVV10", "before_relaxation": {"source": "a calculated one from the Alexandria database", "space_group": "P3m1", "cell": {"a": 4.395, "c": 5.427}, "sites": [["In", "1a", 0, 0, 0], ["Sn", "1b", "1/3", "2/3", 0.365], ["Sb", "1c", "2/3", "1/3", 0.6617]]}}, "notes_on_the_results": {"notes": ["No moments survive from a start with parallel spins."]}, "run_times": {"relaxation_and_ground_state": ["The learned potential PET-MAD, first guess at the structure, which DFT may not use (3 atoms): 15 s on 4 vCPUs (AMD EPYC).", "r²SCAN+rVV10 single point, 3 runs (3 atoms): from 6 s (448 k-points, light settings) to 10 s (448 k-points, spin-polarised, light settings) on 4 vCPUs (AMD EPYC), summing to 24 s.", "r²SCAN+rVV10 relaxation (3 atoms, 525 k-points, 6 steps): 16 s on 4 vCPUs (AMD EPYC).", "r²SCAN+rVV10 relaxation (3 atoms, 2,916 k-points, 6 steps): 18 s on 16 vCPUs (AMD EPYC).", "r²SCAN+rVV10 single point with band energies (3 atoms, 486 k-points, bands at 250 k-points): 15 s on 4 vCPUs (AMD EPYC).", "r²SCAN+rVV10 single point with density of states (3 atoms, 2,112 k-points): 21 s on 4 vCPUs (AMD EPYC).", "r²SCAN+rVV10+SOC single point with density of states (3 atoms, 2,112 k-points): 22 s on 16 vCPUs (AMD EPYC).", "Together these used 17 vCPU-minutes."]}}